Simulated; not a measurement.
{"formula": "InSe", "space_group": "R3m", "property": "relaxed structure and ground state", "method": {"name": "optB86b-vdW", "program": "VASP 6.6.1", "in_general": "The crystal is relaxed with density functional theory in VASP, a plane-wave PAW code, using optB86b-vdW, a nonlocal van der Waals functional, with spin. DFT starts from a learned potential's guess (PET-MAD or PET-OMat) where that lies near the starting structure, and from the starting structure too where the guess goes far. A few collinear magnetic orders are tried wherever a moment survives, and the relaxation keeps the starting symmetry unless such an order lowers it. All this is at 0 K, for perfectly ordered crystals, without zero-point energy, spin–orbit coupling or a Hubbard U. VASP gives the energies, forces and stresses, and our own optimiser moves the atoms and the cell, with the stress corrected for the finite cutoff."}, "structure": {"cell": {"a": 4.046, "c": 25.135}, "sites": [["In", "3a", 0, 0, 0], ["In", "3a", 0, 0, 0.1113], ["Se", "3a", 0, 0, 0.282], ["Se", "3a", 0, 0, 0.4961]], "relaxed_in": "optB86b-vdW", "starting_structure": "a calculated one from the Materials Project", "before_relaxation": {"space_group": "R3m", "cell": {"a": 4.047, "c": 25.826}, "sites": [["In", "3a", 0, 0, 0], ["In", "3a", 0, 0, 0.1085], ["Se", "3a", 0, 0, 0.2845], ["Se", "3a", 0, 0, 0.4906]]}}, "values": {"volume_Å3_per_atom": 29.69, "density_g_per_cm3": 5.42, "formation_energy_eV_per_atom": -0.485, "band_gap_eV": 0.23, "least_direct_gap_eV": 0.23, "magnetic_order": "none"}, "notes_on_the_results": {"notes": ["Relaxed InSe: space group R3m, 4 atoms in the primitive cell, 29.69 Å³ per atom, 5.42 g/cm³", "Neighbours: In1 has 3 Se at 2.67 Å and 1 In at 2.80 Å [InSe₃, with angles of 99°]. In2 has 3 Se at 2.67 Å and 1 In at 2.80 Å [InSe₃, with angles of 99°]. Se1 has 3 In at 2.67 Å. Se2 has 3 In at 2.67 Å.", "The strongest bonds, judged by their lengths, form layers, and the shortest contact between those is Se–Se at 3.80 Å.", "Formation energy: −0.485 eV per atom, from tetragonal In (space group I4/mmm) and trigonal Se (space group P3_121).", "Magnetism: no moments survive from a start with parallel spins.", "Band gap (optB86b-vdW): 0.23 eV, direct, at the zone-boundary point k = (0, 0, 1.5). Here k is in the reciprocal axes of the conventional cell."]}, "run_times": {"this_calculation": ["VASP, optB86b-vdW single point (4 atoms, 49 k-points, spin-polarised, light settings): 18 s on 16 vCPUs (Intel Xeon).", "The learned potential PET-OMat, finite-difference Hessian to precondition DFT's relaxation, 2 runs (4 atoms): 9 to 13 s each on 4 vCPUs (Intel Xeon).", "VASP, optB86b-vdW relaxation, 2 runs (4 atoms): 73 s (49 k-points, 4 steps) and 1.8 min (242 k-points, 3 steps) on 16 vCPUs (Intel Xeon).", "VASP, optB86b-vdW single point with band energies (4 atoms, 242 k-points, bands at 212 k-points): 79 s on 16 vCPUs (AMD EPYC).", "Together these used 76 vCPU-minutes."]}}